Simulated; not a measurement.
{"formula": "SrCa2LaIn4", "space_group": "R-3m", "property": "Bader charges", "method": {"name": "r²SCAN, with Bader's analysis of the density", "program": "our DFT code", "known_error": "In our tests on over 100 crystals, our DFT code's and VASP's mean charges of an element differed by 0.01 e in the median, and by about 0.3 e at most, in perchlorates, where our DFT code's match a calculation with all the electrons."}, "notes": ["Sites are numbered by element in the order of the structure's list, and are given only where an element's atoms differ by 0.05 e or more.", "A Bader charge is not an oxidation state: in a salt it's usually smaller, and in an alloy it also counts how the atoms share the space.", "Our own script averages the atoms' charges, and gives any maximum of the density on a bond between two like atoms of a non-metal or metalloid to those atoms.", "Electrons between the atoms, as in an electride, count as an atom's unless the density has a maximum there."], "values": {"mean_charges_e": {"Sr": 1.25, "Ca": 1.32, "La": 1.22, "In": -1.28}, "charges_of_unlike_sites_e": {"In1": -1.24, "In2": -1.32}, "mean_basin_volumes_Å3": {"Sr": 20.9, "Ca": 16.0, "La": 26.6, "In": 40.7}}, "structure": {"cell": {"a": 5.546, "c": 27.269}, "sites": [["Sr", "3a", 0, 0, 0], ["Ca", "6c", 0, 0, 0.2509], ["La", "3b", 0, 0, 0.5], ["In", "6c", 0, 0, 0.1252], ["In", "6c", 0, 0, 0.3768]], "relaxed_in": "r²SCAN", "starting_structure": "a calculated one from the Alexandria database"}, "ground_state": {"method": "r²SCAN", "program": "our DFT code", "energy_above_hull_meV_per_atom": 14, "magnetic_order": "none"}, "run_times": {"this_property": ["Our DFT code, r²SCAN single point with Bader charges (8 atoms, 392 k-points): 17 s on 4 vCPUs (AMD EPYC)."]}}